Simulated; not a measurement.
{"formula": "Rb6InP3S14", "space_group": "C2/c", "property": "point defect", "of": {"defect": "In vacancy"}, "method": {"name": "HSE06 supercell at one k-point, with the atoms held where r²SCAN+rVV10 left them after a search in PBEsol, and corrected for its size", "program": "VASP 6.6.1, with our DFT code for the band gap and the permittivities, and pydefect 0.10.1 for the correction", "known_error": "This sort of defect wasn't checked systematically, but donors' levels deeper than 0.1 eV were 0.3 eV from measured ones on average, and anion vacancies' 0.5 eV; it binds localised holes less deeply than our study in r²SCAN, by up to 2 eV in the widest gaps."}, "notes": ["Charges from +3 to −1 were calculated, in a supercell of 48 atoms whose images lie 11.0 Å apart. There, at one mean-value k-point, away from Γ, VASP relaxed 14 defect structures with PBEsol, and then, with r²SCAN+rVV10, the best at each charge that the defect held. A relaxation stops, often at its first step in the second functional, once it is predicted to gain under 4 meV more in the first or 8 meV in the second, and that gain is counted. One that runs out of steps may have up to 50 meV left. The size correction (after Kumagai and Oba) uses a static permittivity of 6.1 to 8.3 by axis.", "Only the nearest neighbours are listed, so longer bonds may be left out.", "The remaining notes are on the crystal's structure and ground state.", "The gap in r²SCAN+rVV10 is typically 20 to 30% too narrow, by our tests."], "caution": "Some of these results are doubtful; see the notes after them.", "values": {"host_band_gap_eV": 3.06, "stable_charges": null, "transition_levels": [{"charges": "+1/0", "above_valence_band_eV": 0.54, "below_conduction_band_eV": 2.52}, {"charges": "0/-1", "above_valence_band_eV": 0.81, "below_conduction_band_eV": 2.25}]}, "structure": {"cell": {"a": 19.552, "b": 10.961, "c": 12.952, "beta": 107.24}, "sites": [["Rb", "8f", 0.0932, 0.118, 0.0877], ["Rb", "8f", 0.1171, 0.3183, 0.4891], ["Rb", "8f", 0.215, 0.1143, 0.852], ["In", "4e", 0, 0.632, 0.25], ["P", "4e", 0, 0.943, 0.25], ["P", "8f", 0.1938, 0.4678, 0.8294], ["S", "8f", 0.0435, 0.1756, 0.66], ["S", "8f", 0.0428, 0.4803, 0.1288], ["S", "8f", 0.075, 0.0473, 0.3519], ["S", "8f", 0.1257, 0.3921, 0.239], ["S", "8f", 0.1302, 0.3747, 0.9052], ["S", "8f", 0.2325, 0.3621, 0.7343], ["S", "8f", 0.233, 0.0707, 0.5667]], "relaxed_in": "r²SCAN+rVV10", "starting_structure": "a measured one from the Crystallography Open Database"}, "ground_state": {"method": "r²SCAN+rVV10", "program": "our DFT code", "energy_above_hull_meV_per_atom": 0, "magnetic_order": "none"}, "notes_on_the_results": {"notes": ["VASP then ran HSE06 on three of the defect's structures and on the perfect cell, with the atoms held. Those are the states that were stable in r²SCAN or might become so, and the hybrid hasn't tested any other charge. The valence-band top is the perfect cell's highest level, moved by r²SCAN's step from its k-point to the true top, and the gap of 3.1 eV is HSE06's by our DFT code.", "The study in r²SCAN has these doubts. A separate search, for the crystal's doping limits, found this defect lower, with a formation energy at the valence-band top of 4.67 eV at a charge of −2 and 7.23 eV at −3. So which charges are stable isn't settled, nor is any level or energy that this undercuts. By this method a hole also traps itself in the perfect crystal, by 0.35 eV, so no more than the rest of its depth binds it to the defect. The hybrid ran only on its structures, so a level beside a charge of −2 and −3 isn't settled here either.", "As the Fermi level rises through the gap, the defect's charge seems to go from +1 to 0, then −1. (+1/0) lies 0.54 eV above the valence-band top and 2.52 eV below the conduction-band bottom. (0/−1) lies 0.81 eV above the valence-band top and 2.25 eV below the conduction-band bottom.", "Counting from the valence-band top, the study from r²SCAN+rVV10's energies, in the same gap, has (0/−1) at 1.40 eV. That study's energy at a charge of 0 isn't plain r²SCAN's, whose self-interaction tends to spread a carrier. The trapped hole's energy is taken from its orbital, as calculated in the same structure without that carrier.", "At a charge of +1, one S atom nearby moves 1.0 Å towards the site, and then has 2 S at 2.05 to 2.09 Å, while 3 other S atoms move 0.6 to 1.0 Å towards the site, and 4 atoms have between them formed 2 S–S bonds of 2.09 to 2.13 Å. At a charge of 0, with one unpaired electron and 94% of the atoms' spin on two S, one S atom nearby moves 1.1 Å towards the site, and then has 2 S at 2.04 to 2.09 Å, while one other S atom moves 0.9 Å towards the site. At a charge of −1, one S atom nearby moves 1.0 Å towards the site, and then has 2 S at 2.05 to 2.07 Å, while one other S atom moves 1.0 Å towards the site.", "With self-interaction taken out, the study in r²SCAN traps a hole 1.40 eV from the valence-band top, at a charge of 0. Methods can differ by half an eV or more on such a carrier, even on one structure.", "No starting structure put a second hole into the first one's distortion, so a state with two may lie lower than any here, which would deepen its level or add one.", "In the study in r²SCAN, the last hole at a charge of +1 is bound hardly more deeply, if at all, than one that traps itself in the perfect crystal, which gains 0.35 eV with its self-interaction avoided. So it may belong or pass to the host, and that charge may not be stable. HSE06 often makes so wide a gap too narrow, by a few tenths of an eV or, in the widest, by over 2 eV, so levels may lie further from one edge or both than is given, and one just inside the true gap may be missed."]}, "run_times": {"this_property": ["Our DFT code, r²SCAN single point, 2 runs (48 atoms): 12 s (15 k-points) and 24 s (30 k-points) on 16 vCPUs (AMD EPYC).", "Our DFT code, r²SCAN single point with band energies, 4 runs (48 atoms): from 16 s (15 k-points, bands at 6 k-points) to 37 s (18 k-points, bands at 4 k-points) on 16 vCPUs, summing to 1.8 min.", "Our DFT code, HSE06 single point with band energies (48 atoms, 4 k-points, bands at 1 k-point): 5.2 min on 32 vCPUs (Intel Xeon).", "Our DFT code, r²SCAN DFPT Γ-point phonons, permittivity and Born charges with their ground state (48 atoms, 15 k-points, further k-points of its own for the field's response): 9.5 min on 16 vCPUs (Intel Xeon).", "pydefect, finite-size charge corrections, 31 runs: 2 to 3 s each on 4 vCPUs, summing to 79 s.", "Its runs, timed or not, include those on the perfect crystal, and the semilocal search for the defect's structures."]}}